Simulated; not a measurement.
{"material": "VIr on InP(110)", "family": "metallic compounds on III–V and II–VI semiconductors", "design": {"semiconductor": "InP", "face": "(110)", "contact": "VIr"}, "name": "VIr on InP(110)", "semiconductor": "InP", "semiconductor_face": "(110)", "contact": "VIr", "contact_structure": "relaxed from COD 2310206", "contact_space_group": "Cmmm", "spin": "none, so any magnetic order is left out", "terminating_element": null, "segregated_element": null, "method": "Periodic cells of alternating semiconductor and contact, each with two interfaces and its own orientation of the contact, which takes the strain. The learned potential PET-MAD chose each cell's endings and arrangement. Our DFT code then relaxed all but the semiconductor's middle in r²SCAN (PAW, 480 eV). A barrier joins r²SCAN's Fermi level to the bulk's HSE06 band edges through the electrostatic potential in that middle, with spin–orbit coupling in the valence edge. It and the interface energy are means of the cell's two interfaces. The interface energy is against the bulk semiconductor and the strained contact, whose strain energy is the learned potential's, at the chemical potentials given, which are in the middle of any range that is left free, and against the pure element for any added atoms. That with no reservoir has each cell at the potentials that favour it least, of those that the two crystals allow. A relaxation has settled once its forces are under 0.12 eV/Å and the next step promises under 0.03 eV, or once they are under 0.35 eV/Å and two steps have gained under 0.03 eV.", "check_against_measurements": {"summary": "This method failed its comparison with measurements on such contacts. Against 47 published barriers of cleanly laid contacts on III–V crystals, nearly all pure metals and two on an antimony-covered face, it was 0.30 eV off (root mean square), and 0.19 eV too low on average. The difference between two contacts on one crystal was 0.22 eV off, which is worse than the 0.17 eV of predicting none, though the difference between two semiconductors under one metal did beat that. These compounds, the ordered alloys and interface energies are unchecked. So these values are this method's, and aren't known to be a real contact's.", "properties": {}}, "notes": ["every interface is clean and at 0 K; the search lets the outer 3 to 4 Å of each crystal mix, which for a reactive metal can take up most or all of the contact, as that may be only 11 Å thick", "the search is short and can miss the lowest arrangement, and the barriers have no image lowering or band bending", "the k-mesh is shifted to leave out the zone's centre, so states at a band's very edge aren't sampled; a negative barrier means that the Fermi level lies in the band, and its size is rough", "VASP supplied the band edges' small steps from the k-mesh to the true extrema, and the spin–orbit shift"], "caution": "Some of these results are doubtful; see the notes after them.", "electron_barrier_eV": 0.41, "hole_barrier_eV": 0.92, "hse06_band_gap_eV": 1.34, "interface_energy_J_per_m2": 0.98, "interface_energy_with_no_reservoir_J_per_m2": 1.42, "values_are": "means over the cells", "cells_without_a_result": 0, "barrier_standard_error_eV": 0.11, "barrier_standard_error_is": "from these cells' scatter", "chemical_potentials_against_the_elements_eV": {"In": -0.38, "P": -0.38, "V": -0.61, "Ir": -0.61}, "cells": [{"contact_face": "(010)", "contact_strains_percent": [2.8, -1.0], "area_angstrom2": 49.3, "formula": "In24Ir27P27V24", "electron_barrier_eV": 0.3, "hole_barrier_eV": 1.03, "interface_energy_J_per_m2": 1.21, "rough_electron_barriers_at_the_semiconductors_upper_and_lower_faces_from_the_field_in_its_middle_eV": [0.48, 0.12], "k_mesh": [4, 4, 1], "largest_force_eV_per_angstrom": 0.134, "relaxation_settled": true, "thickest_mixed_layer_angstrom": 0.0, "contact_atoms": 51, "contact_atoms_over_3.6_angstrom_from_the_semiconductors": 29, "structure_from_the_learned_potential": {"lattice_angstrom": [[0.0, 5.904, 0.0], [-8.349, 0.0, 0.0], [-1.824, 0.908, 40.07]], "species": ["V", "V", "V", "V", "V", "V", "Ir", "Ir", "Ir", "Ir", "Ir", "Ir", "P", "P", "In", "In", "In", "In", "P", "P", "P", "P", "In", "In", "In", "P", "In", "P", "In", "In", "P", "P", "In", "In", "P", "P", "In", "In", "P", "P", "In", "In", "P", "P", "In", "In", "P", "P", "In", "In", "P", "P", "P", "P", "In", "In", "In", "In", "P", "P", "P", "P", "P", "Ir", "Ir", "Ir", "V", "V", "V", "V", "V", "V", "Ir", "Ir", "Ir", "Ir", "Ir", "Ir", "V", "V", "V", "V", "V", "V", "Ir", "Ir", "Ir", "Ir", "Ir", "Ir", "V", "V", "V", "V", "V", "V", "Ir", "Ir", "Ir", "Ir", "Ir", "Ir"], "cartesian_positions_angstrom": [[-4.459, 5.55, -17.163], [-1.667, 2.091, -17.129], [-7.209, 5.541, -17.103], [-1.654, 5.539, -17.086], [-7.227, 2.104, -17.022], [-4.465, 2.112, -17.019], [-3.056, 3.835, -15.683], [-0.271, 3.857, -15.603], [-5.809, 3.869, -15.542], [-3.068, 0.815, -15.348], [-0.272, 0.878, -15.276], [-5.83, 0.704, -15.225], [-4.258, 5.082, -14.111], [-7.465, 5.189, -14.035], [-1.839, 2.605, -13.653], [-6.985, 2.498, -13.564], [-4.192, 5.914, -11.611], [-8.229, 5.814, -11.483], [-2.02, 1.39, -11.445], [-6.257, 1.541, -11.352], [-4.155, 4.451, -9.472], [-0.009, 4.388, -9.383], [-2.1, 2.92, -9.395], [-6.238, 2.995, -9.287], [-4.155, 5.882, -7.319], [-2.09, 1.474, -7.304], [-0.007, 5.909, -7.299], [-6.245, 1.449, -7.282], [-2.087, 2.952, -5.218], [-6.262, 2.952, -5.218], [-4.174, 4.428, -5.218], [0.0, 4.428, -5.218], [0.0, 0.0, -3.131], [-4.174, 0.0, -3.131], [-2.087, 1.476, -3.131], [-6.262, 1.476, -3.131], [-6.262, 2.952, -1.044], [-2.087, 2.952, -1.044], [0.0, 4.428, -1.044], [-4.174, 4.428, -1.044], [-4.174, 0.0, 1.044], [0.0, 0.0, 1.044], [-6.262, 1.476, 1.044], [-2.087, 1.476, 1.044], [-2.087, 2.952, 3.131], [-6.262, 2.952, 3.131], [-4.174, 4.428, 3.131], [0.0, 4.428, 3.131], [0.0, 0.0, 5.218], [-4.174, 0.0, 5.218], [-2.087, 1.476, 5.218], [-6.262, 1.476, 5.218], [-8.346, 4.37, 7.25], [-4.19, 4.378, 7.26], [-6.267, 2.924, 7.342], [-2.097, 2.916, 7.348], [-8.301, 5.837, 9.315], [-4.229, 5.849, 9.328], [-2.086, 1.343, 9.354], [-6.275, 1.622, 9.576], [-2.101, 4.383, 11.351], [-4.822, 4.35, 11.376], [-7.723, 4.355, 11.378], [-4.901, 1.878, 11.562], [-7.64, 1.885, 11.563], [-2.095, 1.907, 11.613], [-0.729, 0.022, 12.76], [-3.462, 0.021, 12.759], [-6.27, 5.87, 12.76], [-6.27, 3.408, 13.103], [-0.71, 3.433, 13.148], [-3.486, 3.432, 13.148], [-7.664, 1.653, 14.403], [-4.877, 1.653, 14.403], [-2.096, 1.668, 14.439], [-4.883, 4.756, 14.897], [-7.658, 4.755, 14.896], [-2.096, 4.762, 14.912], [-6.27, 2.989, 16.277], [-0.701, 2.988, 16.289], [-3.491, 2.988, 16.289], [-6.272, 0.575, 16.33], [-0.699, 0.576, 16.339], [-3.495, 0.576, 16.34], [-4.88, 4.728, 17.746], [-7.66, 4.728, 17.746], [-2.095, 4.73, 17.746], [-4.88, 1.79, 18.216], [-7.66, 1.791, 18.215], [-2.094, 1.79, 18.219], [-6.276, 0.037, 19.645], [-0.701, 0.038, 19.646], [-3.485, 0.042, 19.648], [-6.272, 3.536, 19.645], [-0.707, 3.538, 19.642], [-3.484, 3.537, 19.642], [-4.881, 1.788, 21.066], [-7.666, 1.802, 21.069], [-2.086, 1.785, 21.076], [-4.878, 4.719, 21.534], [-7.664, 4.713, 21.556], [-2.09, 4.717, 21.551]]}, "structure_relaxed_in_r2scan": {"lattice_angstrom": [[0.0, 5.904, 0.0], [-8.349, 0.0, 0.0], [-1.764, 0.931, 39.99]], "species": ["V", "V", "V", "V", "V", "V", "Ir", "Ir", "Ir", "Ir", "Ir", "Ir", "P", "P", "In", "In", "In", "In", "P", "P", "P", "P", "In", "In", "In", "P", "In", "P", "In", "In", "P", "P", "In", "In", "P", "P", "In", "In", "P", "P", "In", "In", "P", "P", "In", "In", "P", "P", "In", "In", "P", "P", "P", "P", "In", "In", "In", "In", "P", "P", "P", "P", "P", "Ir", "Ir", "Ir", "V", "V", "V", "V", "V", "V", "Ir", "Ir", "Ir", "Ir", "Ir", "Ir", "V", "V", "V", "V", "V", "V", "Ir", "Ir", "Ir", "Ir", "Ir", "Ir", "V", "V", "V", "V", "V", "V", "Ir", "Ir", "Ir", "Ir", "Ir", "Ir"], "cartesian_positions_angstrom": [[-4.507, 5.58, -17.185], [-1.712, 2.184, -17.176], [-7.271, 5.57, -17.098], [-1.734, 5.558, -17.059], [-7.289, 2.165, -17.03], [-4.5, 2.172, -16.995], [-3.111, 3.867, -15.657], [-0.325, 3.877, -15.572], [-5.869, 3.947, -15.514], [-3.113, 0.851, -15.334], [-0.359, 0.941, -15.319], [-5.884, 0.754, -15.259], [-4.32, 5.135, -14.117], [-7.519, 5.263, -14.078], [-1.876, 2.65, -13.634], [-6.995, 2.531, -13.57], [-4.221, 5.891, -11.625], [-8.233, 5.831, -11.506], [-2.047, 1.381, -11.452], [-6.274, 1.55, -11.369], [-4.168, 4.449, -9.466], [-0.029, 4.394, -9.402], [-2.114, 2.911, -9.402], [-6.258, 3.001, -9.304], [-4.164, 5.884, -7.327], [-2.096, 1.475, -7.298], [-0.012, 5.905, -7.315], [-6.256, 1.454, -7.287], [-2.087, 2.952, -5.218], [-6.262, 2.952, -5.218], [-4.174, 4.428, -5.218], [0.0, 4.428, -5.218], [0.0, 0.0, -3.131], [-4.174, 0.0, -3.131], [-2.087, 1.476, -3.131], [-6.262, 1.476, -3.131], [-6.262, 2.952, -1.044], [-2.087, 2.952, -1.044], [0.0, 4.428, -1.044], [-4.174, 4.428, -1.044], [-4.174, 0.0, 1.044], [0.0, 0.0, 1.044], [-6.262, 1.476, 1.044], [-2.087, 1.476, 1.044], [-2.087, 2.952, 3.131], [-6.262, 2.952, 3.131], [-4.174, 4.428, 3.131], [0.0, 4.428, 3.131], [0.0, 0.0, 5.218], [-4.174, 0.0, 5.218], [-2.087, 1.476, 5.218], [-6.262, 1.476, 5.218], [-8.343, 4.374, 7.24], [-4.18, 4.378, 7.246], [-6.26, 2.92, 7.366], [-2.088, 2.918, 7.362], [-8.313, 5.853, 9.293], [-4.208, 5.858, 9.302], [-2.083, 1.386, 9.415], [-6.265, 1.572, 9.568], [-2.101, 4.437, 11.407], [-4.818, 4.362, 11.349], [-7.723, 4.363, 11.346], [-4.888, 1.93, 11.514], [-7.649, 1.931, 11.509], [-2.094, 2.039, 11.67], [-0.762, 0.073, 12.693], [-3.433, 0.079, 12.693], [-6.269, 5.793, 12.708], [-6.272, 3.351, 13.104], [-0.639, 3.395, 13.216], [-3.554, 3.394, 13.222], [-7.652, 1.633, 14.389], [-4.892, 1.635, 14.389], [-2.096, 1.695, 14.422], [-4.888, 4.822, 14.791], [-7.656, 4.819, 14.792], [-2.096, 4.866, 14.795], [-6.271, 3.086, 16.242], [-0.707, 3.089, 16.248], [-3.491, 3.092, 16.246], [-6.271, 0.668, 16.318], [-0.69, 0.681, 16.318], [-3.499, 0.682, 16.321], [-4.881, 4.812, 17.694], [-7.663, 4.812, 17.694], [-2.096, 4.811, 17.686], [-4.882, 1.864, 18.166], [-7.662, 1.864, 18.162], [-2.095, 1.86, 18.162], [-6.281, 0.099, 19.592], [-0.702, 0.104, 19.596], [-3.488, 0.106, 19.597], [-6.27, 3.623, 19.577], [-0.707, 3.625, 19.578], [-3.482, 3.633, 19.569], [-4.882, 1.861, 21.048], [-7.665, 1.861, 21.047], [-2.088, 1.868, 21.049], [-4.88, 4.788, 21.459], [-7.662, 4.77, 21.489], [-2.093, 4.82, 21.474]]}}, {"contact_face": "(110)", "contact_strains_percent": [5.0, -5.6], "area_angstrom2": 49.3, "formula": "In26Ir24P26V20", "electron_barrier_eV": 0.52, "hole_barrier_eV": 0.81, "interface_energy_J_per_m2": 0.76, "k_mesh": [4, 4, 1], "largest_force_eV_per_angstrom": 0.081, "relaxation_settled": true, "thickest_mixed_layer_angstrom": 0.0, "contact_atoms": 44, "contact_atoms_over_3.6_angstrom_from_the_semiconductors": 24, "structure_from_the_learned_potential": {"lattice_angstrom": [[4.174, 5.904, 0.0], [-4.174, 5.904, 0.0], [-2.122, -0.034, 39.329]], "species": ["V", "V", "V", "V", "Ir", "Ir", "Ir", "Ir", "Ir", "Ir", "Ir", "Ir", "V", "V", "In", "In", "P", "P", "P", "P", "In", "In", "In", "In", "P", "P", "P", "P", "In", "In", "In", "In", "P", "P", "In", "In", "P", "P", "In", "In", "P", "P", "In", "In", "P", "P", "In", "In", "P", "P", "In", "In", "P", "P", "P", "P", "In", "In", "In", "In", "P", "P", "P", "P", "In", "In", "V", "V", "Ir", "Ir", "Ir", "Ir", "Ir", "Ir", "Ir", "Ir", "V", "V", "V", "V", "V", "V", "V", "V", "Ir", "Ir", "Ir", "Ir", "Ir", "Ir", "Ir", "Ir", "V", "V", "V", "V"], "cartesian_positions_angstrom": [[-0.034, 7.809, -17.662], [-0.03, 1.907, -17.664], [-0.035, 4.849, -17.592], [-0.035, 10.755, -17.591], [2.064, 6.343, -17.263], [-2.11, 6.347, -17.262], [2.066, 3.364, -17.247], [-2.109, 3.364, -17.248], [0.011, 0.43, -15.412], [0.011, 6.333, -15.412], [0.013, 3.347, -15.386], [0.014, 9.25, -15.386], [2.072, 4.864, -15.037], [-2.103, 4.866, -15.038], [2.095, 7.819, -14.233], [-2.079, 7.819, -14.234], [-0.132, 4.852, -13.614], [-0.131, 10.755, -13.614], [2.101, 7.438, -11.574], [-2.072, 7.437, -11.573], [0.018, 5.996, -11.299], [0.017, 0.093, -11.299], [2.097, 8.866, -9.451], [2.097, 2.964, -9.451], [0.01, 4.418, -9.334], [0.012, 10.322, -9.335], [2.094, 7.397, -7.332], [-2.081, 7.397, -7.333], [4.18, 5.926, -7.275], [0.006, 5.926, -7.275], [-2.087, 8.855, -5.218], [-2.087, 2.952, -5.218], [0.0, 10.331, -5.218], [0.0, 4.428, -5.218], [-4.174, 5.904, -3.131], [0.0, 5.904, -3.131], [-2.087, 7.38, -3.131], [2.087, 7.38, -3.131], [-2.087, 8.855, -1.044], [-2.087, 2.952, -1.044], [0.0, 10.331, -1.044], [0.0, 4.428, -1.044], [-4.174, 5.904, 1.044], [0.0, 5.904, 1.044], [-2.087, 7.38, 1.044], [2.087, 7.38, 1.044], [-2.087, 8.855, 3.131], [-2.087, 2.952, 3.131], [0.0, 10.331, 3.131], [0.0, 4.428, 3.131], [-4.174, 5.904, 5.218], [0.0, 5.904, 5.218], [-2.087, 7.38, 5.218], [2.087, 7.38, 5.218], [-0.008, 4.384, 7.258], [-0.008, 10.288, 7.256], [-2.097, 8.83, 7.349], [2.077, 8.83, 7.349], [-0.001, 5.961, 9.224], [-0.002, 0.057, 9.223], [-2.094, 7.404, 9.477], [2.082, 7.405, 9.478], [-0.196, 4.818, 11.532], [-0.196, 10.724, 11.532], [-2.116, 7.786, 12.134], [2.059, 7.786, 12.136], [-2.143, 4.83, 12.959], [2.032, 4.829, 12.962], [-0.02, 3.309, 13.294], [-0.023, 9.212, 13.294], [-0.025, 0.398, 13.326], [-0.026, 6.301, 13.325], [-2.145, 3.327, 15.158], [2.028, 3.328, 15.166], [2.027, 6.314, 15.18], [-2.148, 6.312, 15.181], [-0.073, 4.816, 15.504], [-0.07, 10.716, 15.505], [-0.069, 1.87, 15.584], [-0.064, 7.775, 15.584], [1.445, 7.77, 17.329], [-2.726, 4.816, 17.247], [-2.737, 7.77, 17.334], [1.442, 4.816, 17.251], [3.518, 6.275, 17.698], [-0.66, 3.36, 17.696], [-0.655, 6.283, 17.699], [-0.656, 9.266, 17.699], [1.434, 6.282, 19.548], [1.43, 9.264, 19.55], [-2.74, 6.28, 19.547], [1.435, 3.36, 19.548], [-0.642, 1.868, 19.911], [-0.636, 4.818, 19.99], [-0.647, 7.771, 19.92], [-0.638, 10.723, 19.995]]}, "structure_relaxed_in_r2scan": {"lattice_angstrom": [[4.174, 5.904, 0.0], [-4.174, 5.904, 0.0], [-2.104, -0.021, 39.36]], "species": ["V", "V", "V", "V", "Ir", "Ir", "Ir", "Ir", "Ir", "Ir", "Ir", "Ir", "V", "V", "In", "In", "P", "P", "P", "P", "In", "In", "In", "In", "P", "P", "P", "P", "In", "In", "In", "In", "P", "P", "In", "In", "P", "P", "In", "In", "P", "P", "In", "In", "P", "P", "In", "In", "P", "P", "In", "In", "P", "P", "P", "P", "In", "In", "In", "In", "P", "P", "P", "P", "In", "In", "V", "V", "Ir", "Ir", "Ir", "Ir", "Ir", "Ir", "Ir", "Ir", "V", "V", "V", "V", "V", "V", "V", "V", "Ir", "Ir", "Ir", "Ir", "Ir", "Ir", "Ir", "Ir", "V", "V", "V", "V"], "cartesian_positions_angstrom": [[-0.022, 7.8, -17.664], [-0.02, 1.897, -17.665], [-0.036, 4.838, -17.629], [-0.036, 10.742, -17.628], [2.047, 6.321, -17.25], [-2.128, 6.32, -17.249], [2.045, 3.367, -17.233], [-2.13, 3.366, -17.234], [-0.021, 0.399, -15.435], [-0.021, 6.303, -15.435], [-0.019, 3.373, -15.412], [-0.019, 9.277, -15.412], [2.052, 4.861, -15.023], [-2.122, 4.86, -15.023], [2.066, 7.803, -14.265], [-2.108, 7.803, -14.265], [-0.154, 4.842, -13.602], [-0.154, 10.746, -13.602], [2.084, 7.442, -11.595], [-2.09, 7.442, -11.596], [0.001, 6.009, -11.286], [0.001, 0.106, -11.286], [2.083, 8.854, -9.459], [2.083, 2.951, -9.459], [-0.003, 4.408, -9.338], [-0.003, 10.312, -9.339], [2.087, 7.397, -7.33], [-2.088, 7.397, -7.33], [4.174, 5.919, -7.28], [-0.001, 5.92, -7.28], [-2.087, 8.855, -5.218], [-2.087, 2.952, -5.218], [0.0, 10.331, -5.218], [0.0, 4.428, -5.218], [-4.174, 5.904, -3.131], [0.0, 5.904, -3.131], [-2.087, 7.38, -3.131], [2.087, 7.38, -3.131], [-2.087, 8.855, -1.044], [-2.087, 2.952, -1.044], [0.0, 10.331, -1.044], [0.0, 4.428, -1.044], [-4.174, 5.904, 1.044], [0.0, 5.904, 1.044], [-2.087, 7.38, 1.044], [2.087, 7.38, 1.044], [-2.087, 8.855, 3.131], [-2.087, 2.952, 3.131], [0.0, 10.331, 3.131], [0.0, 4.428, 3.131], [-4.174, 5.904, 5.218], [0.0, 5.904, 5.218], [-2.087, 7.38, 5.218], [2.087, 7.38, 5.218], [-0.006, 4.387, 7.259], [-0.007, 10.291, 7.258], [-2.094, 8.828, 7.355], [2.08, 8.828, 7.355], [-0.003, 5.986, 9.208], [-0.004, 0.082, 9.208], [-2.096, 7.422, 9.498], [2.079, 7.423, 9.498], [-0.19, 4.82, 11.518], [-0.189, 10.723, 11.518], [-2.123, 7.782, 12.176], [2.052, 7.782, 12.177], [-2.139, 4.84, 12.942], [2.036, 4.84, 12.942], [-0.032, 3.352, 13.325], [-0.033, 9.256, 13.326], [-0.035, 0.379, 13.348], [-0.035, 6.282, 13.347], [-2.144, 3.346, 15.148], [2.03, 3.345, 15.149], [2.032, 6.301, 15.164], [-2.143, 6.301, 15.164], [-0.052, 4.818, 15.541], [-0.052, 10.721, 15.542], [-0.035, 1.876, 15.58], [-0.034, 7.78, 15.581], [1.46, 7.775, 17.34], [-2.709, 4.824, 17.272], [-2.716, 7.775, 17.339], [1.465, 4.824, 17.272], [3.548, 6.294, 17.698], [-0.63, 3.353, 17.699], [-0.626, 6.294, 17.698], [-0.629, 9.256, 17.698], [1.46, 6.294, 19.576], [1.457, 9.256, 19.577], [-2.714, 6.294, 19.576], [1.457, 3.353, 19.575], [-0.628, 1.871, 19.935], [-0.622, 4.824, 20.001], [-0.63, 7.775, 19.938], [-0.622, 10.728, 20.002]]}}], "notes_on_the_results": {"notes": ["in cell 1 the two interfaces together are rich in the semiconductor's anions, as the search could choose among a face's endings and add atoms; a real contact with fewer to draw on could have another barrier", "the search could add or remove atoms at the chemical potentials given, as if from a reservoir, and the interface energy includes what that gained; had the two crystals been their only source, with pure elements left over, the same cells would give 1.42 J/m², or less if those elements reacted in turn"]}, "run_times": ["structure search with the learned potential PET-MAD, 4 runs (95 to 143 atoms): 554 to 659 s each on 16 vCPUs (AMD EPYC, Intel Xeon).", "r²SCAN relaxation in our DFT code, 2 runs (96 to 102 atoms): 160 to 231 s each on 16 vCPUs (AMD EPYC).", "r²SCAN single point in our DFT code (102 atoms): 889 s on 16 vCPUs (Intel Xeon).", "r²SCAN single point in our DFT code (96 atoms): 96 s on 16 vCPUs (Intel Xeon)."]}